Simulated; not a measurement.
{"formula": "CaSeO4", "space_group": "I4_1/amd", "property": "relaxed structure and formation energy", "method": {"name": "r²SCAN", "program": "dft", "known_error": "On oxides and halides in our tests, it missed measured formation enthalpies by 0.07 eV per atom and volumes by 1% on average. Its competing phases and elements may have used any of our builds. Put on one zero, their energies agreed within 0.13 meV per atom in nine of ten, but about one magnetic run in fifty ended in another state."}, "notes": ["A learned potential took the relaxation's first steps, and DFT finished it. No distortion of lower symmetry was looked for, except any that an order of spins or orbitals brings, so the crystal may be unstable against one.", "The hull is built from a list of measured and predicted phases of these elements, in the same method. Most of those were relaxed by a learned potential and then loosely by DFT, which in a few left the potential's cell as it was.", "The formation energy is relative to fcc Ca, trigonal Se and O₂ molecules.", "The gap in r²SCAN is typically 20 to 30% too narrow, by our tests."], "values": {"formation_energy_eV_per_atom": -1.815, "energy_above_hull_meV_per_atom": 0, "cohesive_energy_eV_per_atom": 4.48, "band_gap_eV": 4.5, "gap_is_direct": true, "least_direct_gap_eV": 4.5, "density_g_per_cm3": 3.69, "volume_Å3_per_atom": 13.73, "magnetic_order": "none", "dimensions_of_bonding": 3, "is_polar": false, "nearest_neighbours_Å": {"Se–O": 1.64, "Ca–O": 2.39}, "neighbours": {"Ca": "8 O (4 at 2.39 and 4 at 2.49 Å) [distorted CaO₈ triangular dodecahedron]", "Se": "4 O at 1.64 Å [SeO₄ tetrahedron, angles 103 to 113°]", "O": "1 Se at 1.64 Å and 2 Ca at 2.39 and 2.49 Å"}, "shortest_distances_of_other_pairs_Å": {"Ca–Ca": 3.94}, "lowest_mixture_of_other_formulas": [{"formula": "CaSeO3", "space_group": "P2_1/c", "share_of_atoms": 0.833, "formation_energy_eV_per_atom": -2.038, "structure_is_from": "the Materials Project"}, {"formula": "O2", "space_group": "C2/m", "share_of_atoms": 0.167, "formation_energy_eV_per_atom": -0.028, "structure_is_from": "the Materials Project"}], "energy_above_that_mixture_meV_per_atom": -112}, "measured": ["Measured on CaSeO4 (tetragonal, I41/a): density 3.93 g/cm³.", "Measured on CaSeO4 (phase not stated): formation enthalpy -265.25 kcal/mol (298 K).", "Measured on CaSeO4 (phase not stated): formation enthalpy -1112.1 kJ/mol (powder, 298 K, solution calorimetry)."], "structure": {"origin_choice": 2, "cell": {"a": 7.219, "c": 6.324}, "sites": [["Ca", "4a", 0, 0.75, 0.125], ["Se", "4b", 0, 0.25, 0.375], ["O", "16h", 0, 0.072, 0.2129]], "relaxed_in": "r²SCAN", "before_relaxation": {"source": "a calculated one from the Open Quantum Materials Database", "space_group": "I4_1/amd", "origin_choice": 2, "cell": {"a": 7.179, "c": 6.314}, "sites": [["Ca", "4a", 0, 0.75, 0.125], ["Se", "4b", 0, 0.25, 0.375], ["O", "16h", 0, 0.0689, 0.2104]]}}, "notes_on_the_results": {"notes": ["Through its 8 O, Ca shares edges with 4 Ca and 2 Se, and corners with 4 Se. Through its 4 O, Se shares edges with 2 Ca, and corners with 4 Ca.", "Another structure of this formula, one from the Materials Project in space group Cmce, is level with the crystal, and has nearly the same volume.", "No moments survive from a start with parallel spins.", "The band gap is direct, at Γ."]}, "run_times": {"relaxation_and_ground_state": ["The learned potential PET-MAD, first guess at the structure, which DFT may not use (12 atoms): 10 s on 4 vCPUs (AMD EPYC).", "r²SCAN single point, 2 runs (12 atoms): 8 s (4×4×4 k-mesh, spin-polarised) and 10 s (6×6×6 k-mesh) on 4 vCPUs (AMD EPYC).", "r²SCAN relaxation (12 atoms, 4×4×4 k-mesh, 6 steps): 12 s on 4 vCPUs (AMD EPYC).", "r²SCAN single point with band energies, 3 runs (12 atoms, 4×4×4 k-mesh): from 3 s (bands at 8 k-points) to 7 s (bands at 60 k-points) on 4 vCPUs (AMD EPYC), summing to 13 s.", "Together these used 3.5 vCPU-minutes."]}}